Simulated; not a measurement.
{"material": "La₀.₅Bi₀.₅GaO₃/PbTiO₃ on SrTiO₃(001)", "family": "junctions of perovskite oxides", "design": {"substrate": "SrTiO3", "face": "001", "first": "La0.5Bi0.5GaO3", "second": "PbTiO3"}, "junction": "La₀.₅Bi₀.₅GaO₃/PbTiO₃ on SrTiO₃(001)", "structure": "perovskite", "substrate": "SrTiO₃", "face": "(001)", "method": {"program": "dft", "version": "0.2.0 for most permittivities and relaxations of superlattices", "settings": "PAW at 520 eV. Each layer is relaxed in r²SCAN as a strained bulk crystal. Its band edges are those of a dielectric-dependent hybrid, which is PBE0 with its share of exact exchange set once to the inverse of the layer's electronic permittivity in r²SCAN. r²SCAN adds the shifts from a finer k-mesh and from spin–orbit coupling. The potentials at the atoms of an r²SCAN superlattice line up the two layers, whose middles are held while the interfaces relax, and the barriers are the mean of its two interfaces'."}, "check_against_measurements": {"summary": "The barrier for holes was compared with five measured junctions (Schafranek et al., 2011; Treske et al., 2015; Baniecki et al., 2017; Kim et al., 2019; Hoffmann et al., 2026), which are too few for a verdict. Two of the five are photoemission values that their authors think 0.3 and 0.4 eV too small, and two more junctions were left out since laboratories disagree. Its mean error was 0.58 eV in a value, more than the measured values' mean size of 0.34 eV, and 0.43 eV in a change between two junctions, which beats predicting no change (0.73 eV) only through one of the five. Two barriers calculated as 1.1 eV were measured as 0.16 and 0.30 eV, and one calculated as −0.54 eV as 0.15 eV. HSE06, which hadn't been chosen beforehand, did better on the same five, with 0.37 eV in a value and 0.16 eV in a change. The barrier for electrons did worse than predicting no change, with a mean error of 1.2 eV on six junctions, whose values were derived from valence offsets and gaps, or from tunnelling fits that their authors call underestimates (Kim et al., 2017 and 2019; Cho et al., 2021). Alloys and the gaps are unchecked.", "properties": {"barrier for holes": {"bar": "missed, with too few cases, an error in a change of 0.43 eV, against a bar of 0.35 and 0.73 for predicting no change, and an error in a value of 0.58 eV, against a bar of 0.17", "least_change_taken_as_resolved": "0.75 eV"}}, "failed": {"barrier for electrons": "an error in a change of 0.83 eV, against a bar of 0.13 and 0.27 for predicting no change"}}, "warnings": "An alloy is one small ordered cell, the interfaces are undoped, and the atoms don't vibrate. Whether a layer could be grown, or would relax its strain, separate or take another structure, is untested. Each bulk layer keeps a centre of inversion, so a ferroelectric is calculated unpolarised. The superlattice's free planes can polarise. In five junctions with a titanate, barring their moves in the plane changed the r²SCAN line-up by up to 0.05 eV. Relaxed in the DFT code's r²SCAN, eleven alloys' lattice constants lay from 0.1% below to 0.8% above the interpolated ones, so an alloy's strains can be out by that much. Two B cations in equal amounts are in rock-salt order, whose gap may be far from a random alloy's. The layers share an AO plane at one interface and a BO₂ plane at the other, and the barriers are the mean of the two. Those planes leave no charge even where the cations' valences differ, so any electron gas is left out.", "definitions": "The barrier for electrons is the second layer's conduction edge less the first's, and that for holes is the first's valence edge less the second's. Of the four methods, the last is the result, and the only one that the check against measurements speaks of. The substrate only sets the lattice in the plane. Strain is positive under tension, against a lattice that in an alloy is interpolated linearly between calculated ones.", "barriers_from_the_first_layer_into_the_second_eV": {"r²SCAN": {"electrons": -1.925, "holes": -0.142}, "HSE06": {"electrons": -1.707, "holes": -0.31}, "dielectric-dependent hybrid": {"electrons": -1.93, "holes": -0.501}, "that hybrid with spin–orbit coupling": {"electrons": -1.201, "holes": -0.5}}, "calculated_alignment": "straddling (type I)", "layers": [{"material": "La₀.₅Bi₀.₅GaO₃", "is_an_ordered_model_of_an_alloy": true, "strains_along_the_cell_vectors_in_the_plane_percent": [0.49, 0.49], "principal_strains_in_the_plane_percent": [0.49, 0.49], "strain_along_the_growth_percent": -0.27, "mean_bonds_A": {"Ga–O": 1.994}, "mean_B_O_B_angles_degrees": {"in the plane": 155.7, "across the plane": 154.7}, "electronic_permittivity_r2scan": 5.34, "share_of_exact_exchange": 0.187, "orbitals_of_the_edges_r2scan": {"valence": {"O 2p": 0.842, "La 4f": 0.006, "Bi 6s": 0.133}, "conduction": {"O 2s": 0.064, "O 2p": 0.126, "Ga 4p": 0.023, "La 5d": 0.084, "La 4f": 0.074, "Bi 6p": 0.623}}, "gap_eV": {"r²SCAN": 3.876, "HSE06": 4.637, "dielectric-dependent hybrid": 4.872, "that hybrid with spin–orbit coupling": 4.11}, "structure_before_relaxing_A": {"symbols": ["O", "O", "O", "O", "O", "O", "O", "O", "O", "O", "O", "O", "Ga", "Ga", "Ga", "Ga", "La", "Bi", "La", "Bi"], "cell": [[5.524, 0.0, 0.0], [0.0, 5.524, 0.0], [0.0, 0.0, 7.751179]], "positions": [[1.2429, 1.5191, -0.193778], [4.0049, 1.2429, 0.193778], [1.5191, 4.2811, -0.193778], [4.2811, 4.0049, 0.193778], [0.276202, 0.0, 1.937795], [2.485798, 2.762, 1.937795], [1.2429, 1.5191, 4.069367], [4.0049, 1.2429, 3.681812], [1.5191, 4.2811, 4.069367], [4.2811, 4.0049, 3.681812], [-0.276202, 0.0, 5.813384], [3.038202, 2.762, 5.813384], [0.0, 0.0, 0.0], [2.762, 2.762, 0.0], [0.0, 0.0, 3.87559], [2.762, 2.762, 3.87559], [2.762, 0.0, 1.937795], [0.0, 2.762, 1.937795], [2.762, 0.0, 5.813384], [0.0, 2.762, 5.813384]]}, "structure_after_relaxing_A": {"symbols": ["O", "O", "O", "O", "O", "O", "O", "O", "O", "O", "O", "O", "Ga", "Ga", "Ga", "Ga", "La", "Bi", "La", "Bi"], "cell": [[5.524, 0.0, 0.0], [0.0, 5.524, 0.0], [0.0, 0.0, 7.752802]], "positions": [[1.173041, 1.588427, 7.430064], [3.931192, 1.172558, 0.276139], [1.592808, 4.351442, 7.476663], [4.350959, 3.935573, 0.322739], [0.384519, 0.153914, 1.938201], [2.308434, 2.808097, 1.938201], [1.173041, 1.588427, 4.19914], [3.931192, 1.172558, 3.600262], [1.592808, 4.351442, 4.15254], [4.350959, 3.935573, 3.553663], [5.139481, -0.153914, 5.814602], [3.215566, 2.715903, 5.814602], [-0.0, -0.0, -0.0], [2.762, 2.762, -0.0], [-0.0, -0.0, 3.876401], [2.762, 2.762, 3.876401], [2.804099, -0.182263, 1.938201], [-0.015838, 2.518895, 1.938201], [2.719901, 0.182263, 5.814602], [0.015838, 3.005105, 5.814602]]}}, {"material": "PbTiO₃", "is_an_ordered_model_of_an_alloy": false, "strains_along_the_cell_vectors_in_the_plane_percent": [-0.72, -0.72], "principal_strains_in_the_plane_percent": [-0.72, -0.72], "strain_along_the_growth_percent": 0.75, "mean_bonds_A": {"Ti–O": 1.966}, "mean_B_O_B_angles_degrees": {"in the plane": 171.3, "across the plane": 179.8}, "electronic_permittivity_r2scan": 7.59, "share_of_exact_exchange": 0.132, "orbitals_of_the_edges_r2scan": {"valence": {"O 2p": 0.729, "Pb 6s": 0.269}, "conduction": {"Ti 3d": 0.999}}, "gap_eV": {"r²SCAN": 1.809, "HSE06": 2.621, "dielectric-dependent hybrid": 2.442, "that hybrid with spin–orbit coupling": 2.41}, "structure_before_relaxing_A": {"symbols": ["O", "O", "O", "O", "O", "O", "O", "O", "O", "O", "O", "O", "Ti", "Ti", "Ti", "Ti", "Pb", "Pb", "Pb", "Pb"], "cell": [[5.524, 0.0, 0.0], [0.0, 5.524, 0.0], [0.0, 0.0, 7.903139]], "positions": [[1.2429, 1.5191, -0.197571], [4.0049, 1.2429, 0.197571], [1.5191, 4.2811, -0.197571], [4.2811, 4.0049, 0.197571], [0.276211, 0.0, 1.975785], [2.485789, 2.762, 1.975785], [1.5191, 1.2429, 4.14914], [4.2811, 1.5191, 3.753999], [1.2429, 4.0049, 4.14914], [4.0049, 4.2811, 3.753999], [-0.276211, 0.0, 5.927354], [3.038211, 2.762, 5.927354], [0.0, 0.0, 0.0], [2.762, 2.762, 0.0], [0.0, 0.0, 3.951569], [2.762, 2.762, 3.951569], [2.762, 0.0, 1.975785], [0.0, 2.762, 1.975785], [2.762, 0.0, 5.927354], [0.0, 2.762, 5.927354]]}, "structure_after_relaxing_A": {"symbols": ["O", "O", "O", "O", "O", "O", "O", "O", "O", "O", "O", "O", "Ti", "Ti", "Ti", "Ti", "Pb", "Pb", "Pb", "Pb"], "cell": [[5.524, 0.0, 0.0], [0.0, 5.524, 0.0], [0.0, -0.000672, 7.927784]], "positions": [[1.275947, 1.485381, 7.925175], [4.037947, 1.275946, 0.002609], [1.486053, 4.247381, 7.925175], [4.248053, 4.037946, 0.002609], [0.004009, -0.000168, 1.981946], [2.757991, 2.761832, 1.981946], [1.486053, 1.27561, 3.966501], [4.248053, 1.485717, 3.961283], [1.275947, 4.03761, 3.966501], [4.037947, 4.247717, 3.961283], [5.519991, -0.000504, 5.945838], [2.766009, 2.761496, 5.945838], [-0.0, -0.0, -0.0], [2.762, 2.762, -0.0], [0.0, -0.000336, 3.963892], [2.762, 2.761664, 3.963892], [2.761705, -0.000168, 1.981946], [0.000295, 2.761832, 1.981946], [2.762295, -0.000504, 5.945838], [-0.000295, 2.761496, 5.945838]]}}], "superlattice": {"thicknesses_A": {"La₀.₅Bi₀.₅GaO₃": 21.3, "PbTiO₃": 25.8}, "atoms_held": [1, 3, 6, 8, 11, 14, 17, 20, 23, 26, 29, 31, 34, 36, 39, 42, 45, 48, 51, 53, 56, 59, 63, 66, 70, 73, 76, 79, 82, 85, 89, 92, 95, 98, 102, 105, 108, 111, 115, 118], "structure_before_relaxing_A": {"symbols": ["O", "O", "O", "O", "O", "O", "O", "O", "O", "O", "O", "O", "O", "O", "O", "O", "O", "O", "O", "O", "O", "O", "O", "O", "O", "O", "O", "O", "O", "O", "O", "O", "O", "Ga", "Ga", "Ga", "Ga", "Ga", "Ga", "Ga", "Ga", "Ga", "Ga", "Ga", "La", "La", "La", "Bi", "Bi", "Bi", "La", "La", "Bi", "Bi", "Bi", "O", "O", "O", "O", "O", "O", "O", "O", "O", "O", "O", "O", "O", "O", "O", "O", "O", "O", "O", "O", "O", "O", "O", "O", "O", "O", "O", "O", "O", "O", "O", "O", "O", "O", "O", "O", "O", "O", "O", "Ti", "Ti", "Ti", "Ti", "Ti", "Ti", "Ti", "Ti", "Ti", "Ti", "Ti", "Ti", "Ti", "Pb", "Pb", "Pb", "Pb", "Pb", "Pb", "Pb", "Pb", "Pb", "Pb", "Pb", "Pb", "Pb"], "cell": [[5.524, 0.0, 0.0], [0.0, 5.524, 0.0], [0.0, -0.002184, 47.085504]], "positions": [[1.173041, 1.586243, 46.762765], [1.173041, 1.588427, 7.430064], [1.173041, 1.588427, 15.182866], [3.931192, 1.172558, 8.028941], [3.931192, 1.172558, 15.781743], [1.592808, 4.349258, 46.809364], [1.592808, 4.351442, 7.476663], [1.592808, 4.351442, 15.229465], [4.350959, 3.935573, 8.075541], [4.350959, 3.935573, 15.828343], [0.384519, 0.153914, 1.938201], [0.384519, 0.153914, 9.691003], [0.384519, 0.153914, 17.443805], [2.308434, 2.808097, 1.938201], [2.308434, 2.808097, 9.691003], [2.308434, 2.808097, 17.443805], [1.173041, 1.588427, 4.19914], [1.173041, 1.588427, 11.951942], [1.173041, 1.588427, 19.704744], [3.931192, 1.172558, 3.600262], [3.931192, 1.172558, 11.353064], [3.931192, 1.172558, 19.105866], [1.592808, 4.351442, 4.15254], [1.592808, 4.351442, 11.905342], [1.592808, 4.351442, 19.658144], [4.350959, 3.935573, 3.553663], [4.350959, 3.935573, 11.306465], [4.350959, 3.935573, 19.059267], [5.139481, 5.370086, 5.814602], [5.139481, 5.370086, 13.567404], [3.215566, 2.715903, 5.814602], [3.215566, 2.715903, 13.567404], [3.215566, 2.715903, 21.320206], [0.0, 0.0, -0.0], [0.0, 0.0, 7.752802], [0.0, 0.0, 15.505604], [2.762, 2.762, 7.752802], [2.762, 2.762, 15.505604], [0.0, 0.0, 3.876401], [0.0, 0.0, 11.629203], [0.0, 0.0, 19.382005], [2.762, 2.762, 3.876401], [2.762, 2.762, 11.629203], [2.762, 2.762, 19.382005], [2.804099, 5.341737, 1.938201], [2.804099, 5.341737, 9.691003], [2.804099, 5.341737, 17.443805], [5.508162, 2.518895, 1.938201], [5.508162, 2.518895, 9.691003], [5.508162, 2.518895, 17.443805], [2.719901, 0.182263, 5.814602], [2.719901, 0.182263, 13.567404], [0.015838, 3.005105, 5.814602], [0.015838, 3.005105, 13.567404], [0.015838, 3.005105, 21.320206], [1.275947, 1.485885, 23.299543], [1.275947, 1.485213, 31.227327], [1.275947, 1.484541, 39.155111], [4.037947, 1.275778, 23.304761], [4.037947, 1.275106, 31.232544], [4.037947, 1.274434, 39.160329], [4.037947, 1.275946, 0.002609], [1.486053, 4.247885, 23.299543], [1.486053, 4.247213, 31.227327], [1.486053, 4.246541, 39.155111], [4.248053, 4.037778, 23.304761], [4.248053, 4.037106, 31.232544], [4.248053, 4.036434, 39.160329], [4.248053, 4.037946, 0.002609], [0.004009, -0.000336, 25.284098], [0.004009, -0.001008, 33.211882], [0.004009, -0.00168, 41.139666], [2.757991, 2.761664, 25.284098], [2.757991, 2.760992, 33.211882], [2.757991, 2.76032, 41.139666], [1.486053, 1.275442, 27.268652], [1.486053, 1.27477, 35.196437], [1.486053, 1.274098, 43.12422], [4.248053, 1.485549, 27.263434], [4.248053, 1.484877, 35.191219], [4.248053, 1.484205, 43.119002], [1.275947, 4.037442, 27.268652], [1.275947, 4.03677, 35.196437], [1.275947, 4.036098, 43.12422], [4.037947, 4.247549, 27.263434], [4.037947, 4.246877, 35.191219], [4.037947, 4.246205, 43.119002], [5.519991, 0.0, 21.320206], [5.519991, -0.000672, 29.24799], [5.519991, -0.001344, 37.175774], [5.519991, -0.002016, 45.103558], [2.766009, 2.761328, 29.24799], [2.766009, 2.760656, 37.175774], [2.766009, 2.759984, 45.103558], [0.0, -0.000168, 23.302152], [0.0, -0.00084, 31.229936], [0.0, -0.001512, 39.15772], [2.762, 2.761832, 23.302152], [2.762, 2.76116, 31.229936], [2.762, 2.760488, 39.15772], [2.762, 2.762, 0.0], [0.0, -0.000504, 27.266044], [0.0, -0.001176, 35.193828], [0.0, -0.001848, 43.121612], [2.762, 2.761496, 27.266044], [2.762, 2.760824, 35.193828], [2.762, 2.760152, 43.121612], [2.761705, -0.000336, 25.284098], [2.761705, -0.001008, 33.211882], [2.761705, -0.00168, 41.139666], [0.000295, 2.761664, 25.284098], [0.000295, 2.760992, 33.211882], [0.000295, 2.76032, 41.139666], [2.762295, 0.0, 21.320206], [2.762295, -0.000672, 29.24799], [2.762295, -0.001344, 37.175774], [2.762295, -0.002016, 45.103558], [5.523705, 2.761328, 29.24799], [5.523705, 2.760656, 37.175774], [5.523705, 2.759984, 45.103558]]}, "structure_after_relaxing_A": {"symbols": ["O", "O", "O", "O", "O", "O", "O", "O", "O", "O", "O", "O", "O", "O", "O", "O", "O", "O", "O", "O", "O", "O", "O", "O", "O", "O", "O", "O", "O", "O", "O", "O", "O", "Ga", "Ga", "Ga", "Ga", "Ga", "Ga", "Ga", "Ga", "Ga", "Ga", "Ga", "La", "La", "La", "Bi", "Bi", "Bi", "La", "La", "Bi", "Bi", "Bi", "O", "O", "O", "O", "O", "O", "O", "O", "O", "O", "O", "O", "O", "O", "O", "O", "O", "O", "O", "O", "O", "O", "O", "O", "O", "O", "O", "O", "O", "O", "O", "O", "O", "O", "O", "O", "O", "O", "O", "Ti", "Ti", "Ti", "Ti", "Ti", "Ti", "Ti", "Ti", "Ti", "Ti", "Ti", "Ti", "Ti", "Pb", "Pb", "Pb", "Pb", "Pb", "Pb", "Pb", "Pb", "Pb", "Pb", "Pb", "Pb", "Pb"], "cell": [[5.524, 0.0, 0.0], [0.0, 5.524, 0.0], [0.0, -0.002184, 47.085504]], "positions": [[1.240389, 1.546446, 47.017281], [1.173041, 1.588427, 7.430064], [1.142292, 1.612203, 15.216841], [3.931192, 1.172558, 8.028941], [3.89746, 1.153936, 15.74708], [1.547088, 4.297998, 46.999774], [1.592808, 4.351442, 7.476663], [1.582438, 4.357445, 15.239693], [4.350959, 3.935573, 8.075541], [4.326589, 3.955924, 15.814118], [0.30967, 0.18364, 1.968459], [0.384519, 0.153914, 9.691003], [0.341477, 0.176866, 17.425151], [2.397617, 2.778722, 1.970888], [2.308434, 2.808097, 9.691003], [2.351436, 2.788053, 17.429822], [1.120676, 1.642788, 4.129744], [1.173041, 1.588427, 11.951942], [1.073924, 1.666176, 19.562747], [3.891958, 1.143668, 3.65533], [3.931192, 1.172558, 11.353064], [3.904622, 1.154424, 19.13823], [1.615024, 4.38747, 4.117033], [1.592808, 4.351442, 11.905342], [1.576571, 4.354012, 19.541952], [4.370797, 3.923133, 3.616133], [4.350959, 3.935573, 11.306465], [4.395007, 3.887549, 19.216645], [5.153986, 5.37418, 5.826895], [5.139481, 5.370086, 13.567404], [3.201025, 2.718823, 5.824866], [3.215566, 2.715903, 13.567404], [3.092689, 2.743312, 21.329243], [0.01251, -0.071124, -0.030606], [0.0, -0.0, 7.752802], [-0.024628, -0.007849, 15.49079], [2.762, 2.762, 7.752802], [2.78658, 2.768119, 15.495848], [-0.024253, -0.014846, 3.893082], [0.0, 0.0, 11.629203], [0.010402, 0.03536, 19.381883], [2.801145, 2.778927, 3.89227], [2.762, 2.762, 11.629203], [2.712809, 2.737022, 19.38738], [2.811278, 5.363341, 1.916292], [2.804099, 5.341737, 9.691003], [2.807505, 5.33674, 17.449175], [5.653625, 2.449696, 1.976335], [5.508162, 2.518895, 9.691003], [5.604606, 2.476698, 17.429033], [2.715904, 0.184013, 5.809619], [2.719901, 0.182263, 13.567404], [-0.005188, 3.015276, 5.81065], [0.015838, 3.005105, 13.567404], [-0.159002, 3.088501, 21.158019], [1.361891, 1.37843, 23.196528], [1.275947, 1.485213, 31.227327], [1.300231, 1.505112, 39.127366], [4.106726, 1.273955, 23.412409], [4.037947, 1.275106, 31.232544], [4.091868, 1.379575, 39.180195], [4.017773, 1.287751, 0.222365], [1.45, 4.132478, 23.194475], [1.486053, 4.247213, 31.227327], [1.461713, 4.264074, 39.127133], [4.256007, 4.006496, 23.402763], [4.248053, 4.037106, 31.232544], [4.18604, 4.140037, 39.18066], [4.209792, 4.05202, 0.256709], [0.121098, -0.088898, 25.284605], [0.004009, -0.001008, 33.211882], [0.071786, 0.084813, 41.137659], [2.699134, 2.680935, 25.283832], [2.757991, 2.760992, 33.211882], [2.684056, 2.843621, 41.142985], [1.43925, 1.284797, 27.306941], [1.486053, 1.27477, 35.196437], [1.351412, 1.467231, 43.192079], [4.158044, 1.32755, 27.231968], [4.248053, 1.484877, 35.191219], [4.156344, 1.445456, 43.04477], [1.359416, 4.059928, 27.320899], [1.275947, 4.03677, 35.196437], [1.407318, 4.221393, 43.195769], [4.158361, 4.086463, 27.227558], [4.037947, 4.246877, 35.191219], [4.11531, 4.204925, 43.059436], [5.317992, -0.177631, 21.344069], [5.500068, -0.058564, 29.25179], [5.519991, -0.001344, 37.175774], [5.390339, 0.088272, 45.094811], [2.8081, 2.699306, 29.252666], [2.766009, 2.760656, 37.175774], [2.887237, 2.812887, 45.120916], [-0.018011, 0.123498, 23.327053], [0.0, -0.00084, 31.229936], [0.007583, -0.087239, 39.167623], [2.754637, 2.864082, 23.309372], [2.762, 2.76116, 31.229936], [2.757481, 2.678027, 39.139789], [2.781431, 2.724079, -0.052764], [0.006913, 0.096403, 27.273999], [0.0, -0.001176, 35.193828], [-0.015252, -0.112051, 43.157884], [2.748992, 2.86118, 27.268048], [2.762, 2.760824, 35.193828], [2.780269, 2.65524, 43.088194], [2.73236, 0.187936, 25.298061], [2.761705, -0.001008, 33.211882], [2.74912, -0.195502, 41.135334], [-0.037367, 2.947543, 25.26641], [0.000295, 2.760992, 33.211882], [0.019101, 2.554141, 41.138493], [2.710785, 0.131856, 21.296006], [2.760088, 0.128745, 29.253055], [2.762295, -0.001344, 37.175774], [2.737567, -0.17156, 45.095028], [5.497479, 2.890333, 29.250019], [5.523705, 2.760656, 37.175774], [5.565654, 2.571653, 45.109314]]}}, "run_times": ["r²SCAN relaxation of a strained layer in the DFT code, 4 runs (20 atoms): 35 to 89 s each on 16 vCPUs (AMD EPYC).", "r²SCAN bands and permittivity of a strained layer in the DFT code, 2 runs (20 atoms): 105 to 157 s each on 16 vCPUs (AMD EPYC, Intel Xeon).", "r²SCAN, HSE06, dielectric-dependent hybrid and spin–orbit levels of a strained layer in the DFT code, 2 runs (20 atoms): 142 to 174 s each on 16 vCPUs (AMD EPYC).", "r²SCAN relaxation of the superlattice (120 atoms): 667 s on 16 vCPUs (Intel Xeon)."]}